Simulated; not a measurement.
{"formula": "Ba2GaZrSe5", "space_group": "Cmc2_1", "property": "band gap", "method": {"name": "HSE06, without phonons or spin–orbit coupling", "program": "dft", "known_error": "In our tests HSE06 closed several narrow gaps, of up to 0.3 eV, and an optical one of 0.75 eV. A zero can also be false where the real crystal has a lower symmetry."}, "notes": ["The calculation keeps the crystal's symmetry, so it could miss a gap that needs orbitals or charges to order, or atoms to pair."], "values": {"band_gap_eV": 0.0}, "structure": {"cell": {"a": 4.214, "b": 18.397, "c": 12.997}, "sites": [["Ba", "4a", 0, 0.1201, 0], ["Ba", "4a", 0, 0.1317, 0.3766], ["Ga", "4a", 0, 0.4441, 0.2534], ["Zr", "4a", 0, 0.2066, 0.6715], ["Se", "4a", 0, 0.0509, 0.6546], ["Se", "4a", 0, 0.2949, 0.0352], ["Se", "4a", 0, 0.3117, 0.3149], ["Se", "4a", 0, 0.3471, 0.6857], ["Se", "4a", 0, 0.5017, 0.4169]], "relaxed_in": "r²SCAN+rVV10", "starting_structure": "a calculated one from the Alexandria database"}, "ground_state": {"method": "r²SCAN+rVV10", "program": "dft", "energy_above_hull_meV_per_atom": 70, "band_gap_eV": 0.0, "magnetic_order": "none"}, "run_times": {"this_property": ["HSE06 single point with band energies (18 atoms, 60 k-points, bands at 8 k-points): 60 s on 32 vCPUs (AMD EPYC)."]}}